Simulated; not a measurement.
{"formula": "CaLaGe2", "space_group": "Amm2", "property": "relaxed structure and formation energy", "method": {"name": "r²SCAN", "program": "dft", "known_error": "On alloys and other crystals with few anions or none in our tests, it missed measured formation enthalpies by 0.05 eV per atom and volumes by 1.5% on average. Its competing phases and elements may have used any of our builds. Put on one zero, their energies agreed within 0.13 meV per atom in nine of ten, but about one magnetic run in fifty ended in another state."}, "notes": ["A learned potential took the relaxation's first steps, and DFT finished it. No distortion of lower symmetry was looked for, except any that an order of spins or orbitals brings, so the crystal may be unstable against one.", "The hull is built from a list of measured and predicted phases of these elements, in the same method. Most of those were relaxed by a learned potential and then loosely by DFT, which in a few left the potential's cell as it was.", "The states at the Fermi level are averaged over about 0.1 eV.", "A label such as Ge1 counts that element's sites, in the structure's order.", "The formation energy is relative to fcc Ca, double hcp La and diamond Ge.", "Our list of phases has no other structure of this formula, so none was compared."], "structure": {"cell": {"a": 4.059, "b": 4.58, "c": 11.111}, "sites": [["Ca", "2a", 0, 0, 0], ["La", "2b", 0.5, 0, 0.2755], ["Ge", "2a", 0, 0, 0.7112], ["Ge", "2b", 0.5, 0, 0.5581]], "relaxed_in": "r²SCAN", "before_relaxation": {"source": "a calculated one from the Alexandria database", "space_group": "Amm2", "cell": {"a": 4.078, "b": 4.578, "c": 11.157}, "sites": [["Ca", "2a", 0, 0, 0], ["La", "2b", 0.5, 0, 0.2762], ["Ge", "2a", 0, 0, 0.7125], ["Ge", "2b", 0.5, 0, 0.5583]]}}, "values": {"formation_energy_eV_per_atom": -0.831, "energy_above_hull_meV_per_atom": 44, "cohesive_energy_eV_per_atom": 4.27, "band_gap_eV": 0.0, "states_at_fermi_level_per_eV_per_atom": 0.65, "unenhanced_sommerfeld_coefficient_mJ_per_K2_per_mol_of_atoms": 1.54, "density_g_per_cm3": 5.21, "volume_Å3_per_atom": 25.82, "magnetic_order": "none", "dimensions_of_bonding": 3, "is_polar": true, "nearest_neighbours_Å": {"Ge–Ge": 2.65, "Ca–Ge": 3.13, "La–Ge": 3.14}, "neighbours": {"Ca": "7 Ge (4 at 3.13, 1 at 3.21 and 2 at 3.28 Å) and 6 La (2 at 3.67 and 4 at 3.95 Å)", "La": "7 Ge (5 at 3.14 and 2 at 3.33 Å) and 6 Ca (2 at 3.67 and 4 at 3.95 Å)", "Ge1": "2 Ge at 2.65 Å (100° apart), 4 La at 3.14 Å and 3 Ca (1 at 3.21 and 2 at 3.28 Å)", "Ge2": "2 Ge at 2.65 Å (100° apart), 4 Ca at 3.13 Å and 3 La (1 at 3.14 and 2 at 3.33 Å)"}, "lowest_mixture_of_other_formulas": [{"formula": "Ca3La2Ge4", "space_group": "P2_1/c", "share_of_atoms": 0.643, "formation_energy_eV_per_atom": -0.897, "structure_is_from": "Alexandria"}, {"formula": "La3Ge5", "space_group": "Fdd2", "share_of_atoms": 0.286, "formation_energy_eV_per_atom": -0.855, "structure_is_from": "the Materials Project"}, {"formula": "CaGe", "space_group": "Cmcm", "share_of_atoms": 0.071, "formation_energy_eV_per_atom": -0.757, "structure_is_from": "the Materials Project"}], "energy_above_that_mixture_meV_per_atom": 44}, "notes_on_the_results": {"notes": ["The relaxed crystal is itself among the listed phases, one from Alexandria.", "Weak moments appear on a coarse mesh of k-points, but the finest leaves only a net 0.11 μB in its cell of 4 atoms, which counts as a trace."]}, "run_times": {"relaxation_and_ground_state": ["The learned potential PET-MAD, first guess at the structure, which DFT may not use (4 atoms): 14 s on 4 vCPUs (AMD EPYC).", "r²SCAN single point, 10 runs: from 6 s (4 atoms, 336 k-points, light settings) to 42 s (4 atoms, 336 k-points, spin-polarised, light settings) on 4 vCPUs, summing to 3.8 min.", "r²SCAN relaxation, 3 runs (4 atoms, spin-polarised, 6 steps): from 87 s (420 k-points) to 6.0 min (2,048 k-points) on 4 vCPUs, summing to 11 min.", "r²SCAN single point with band energies (4 atoms, 448 k-points, bands at 351 k-points): 21 s on 4 vCPUs (Intel Xeon 6975P-C).", "Together these used 62 vCPU-minutes."]}}